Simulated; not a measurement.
{"property": "XPS core-level shifts at a defect", "host": "cubic BN", "formula": "BN", "space_group": "F-43m", "defect": "C on a site of N next to Si on a site of B", "symbol": "C_N–Si_B(0)", "charge": 0, "series": ["Core-level shifts of Si in cubic BN", "Core-level shifts of C in cubic BN", "Core-level shifts of the host's atoms around a guest on a site of N next to Si on a site of B in cubic BN"], "method": "Every value is calculated by DFT, and not measured, in the plane-wave PAW program VASP 6.6.1. The cell has 216 sites, on a lattice from r²SCAN in our DFT code, with one mean-value k-point, a cutoff of 410 eV and the PAW files B_GW, C, N and Si_GW. The start is the lowest state of this charge in an earlier search of many sites, shapes and spins, in r²SCAN and HSE06. Its relaxation is in the meta-GGA r²SCAN, as a closed shell. That state's bonds, charges and core levels are used to choose at most three atoms, within 5.5 Å of the defect. On that structure, r²SCAN, the screened hybrid HSE06 and the GGA PBEsol give each one's binding energy as the difference of two total energies (ΔSCF), without and with a whole core hole. Its electron leaves the cell, the valence electrons relax, and the atoms and the other core electrons are held. The hole has no spin, and there is no spin–orbit coupling. Such an energy holds a constant of the PAW file, so only its shift is given, from a reference in the same supercell. Our own code aligns each cell with the perfect one by its far atoms' core levels, and takes out the potential of a charged defect's images, as Kumagai and Oba's point charges (Phys. Rev. B 89, 195205) in the crystal's calculated static permittivity. Bader charges are from critic2, with the smooth valence density summed in the whole density's basins, so they can differ from all-electron ones. The warm-ups start from neutral atoms' density, which in a charged cell draws a harmless warning from VASP's mixer (BRMIX).", "definitions": "A positive shift is to a higher binding energy. It's that between two peaks of one sample, with one Fermi level, in the limit of few defects. A defect that moves the Fermi level also moves all the peaks together, which isn't counted. A charged defect's own potential is counted, with no screening by free carriers or by a nearby defect of the other sign. The initial-state part is from the Kohn–Sham core level in the ground state, and the screening part is the rest, which is negative where the electrons screen the hole better than at the reference. The final state is the one that an SCF with a closed shell reached, and there are no satellites, widths or intensities. Few atoms lie beside a dilute defect, so a shift doesn't show that its peak could be seen. A small v is a vacancy.", "lab_check": "This method missed its lab check, whose mark was a mean miss of 25%. On 36 shifts of a host's atom with one or two known bonds changed, r²SCAN's mean miss was 0.63 eV, or 56% of the measured shifts' mean size (59% in HSE06 and 52% in PBEsol). Of the 34 that were measured at 0.3 eV or more, it gave 33 the right sign and 1 almost no shift, but it gave the smaller shift of Si–H in silicon the wrong sign. All are lines of O, C, Si, Ge or As, so no metal's line was checked, and none was measured at a lone defect in a bulk crystal. They are of the same bond at a surface, at an interface or in a film, where its strain, screening and charge differ. Our shift was too large in 13 of the 14 where our defect was charged (mostly O–H), and too small in 15 of the 22 where it was neutral. On 6 shifts between two forms of a guest, mostly in heavily doped or implanted samples, r²SCAN's mean miss was 2.55 eV (89%), with every sign right. Most of that miss is from two shifts in SiO₂ between forms of opposite charge, which it made about 2.5 times too large.", "known_error": "In our tests in r²SCAN, a cell about twice as large moved 35 shifts at 16 charged defects by a mean 0.02 eV (1.5% of their mean size) and at most 0.08, and 12 shifts at 6 neutral ones by a mean 0.04 eV (6%) and at most 0.15, at a deep defect in silicon. A cutoff of 600 eV with harder PAW files for the light elements moved 20 shifts by a mean 0.01 eV (0.7%). Like atoms' core levels in the perfect cells differ by up to 0.04 eV, and mostly by under 0.01, so a shift of under 0.1 eV means little. Searching 61 defects again, with three times the random moves, found a lower state at 7 of their 183 stable charges (4%).", "notes": ["In our tests on a few gas molecules, the frozen core of this PAW file for Si made Si 2p shifts about 10% larger than all-electron ΔSCF's in PySCF with bonds to F or Cl, and about 20% with bonds to O.", "In our test on one pair of gas molecules, the frozen core of this PAW file for B made the B 1s shift 7% larger than all-electron ΔSCF's in PySCF."], "lines": [{"line": "Si 2p", "atom": "Si1", "which": "the defect's own Si", "neighbours_in_r²SCAN": "1 C at 1.69 Å and 3 N at 1.70 Å", "Bader_charge_in_r²SCAN_e": 3.01, "against": "the line of Si_B(+1) in the same crystal", "shift_eV": {"r²SCAN": -1.84, "HSE06": -1.85, "PBEsol": -1.79}, "agreement_between_methods": "The three methods agree on the sign. They span 0.06 eV, or 3% of their mean size.", "parts_in_r²SCAN_eV": {"initial_state": -1.74, "screening": -0.1}, "alignment_and_images_included_in_r²SCAN_eV": -0.53, "reference_sites_in_r²SCAN": [{"neighbours": "4 N at 1.68 Å", "Bader_charge_e": 3.08}]}, {"line": "C 1s", "atom": "C2", "which": "the defect's own C", "neighbours_in_r²SCAN": "3 B at 1.55 Å and 1 Si at 1.69 Å", "Bader_charge_in_r²SCAN_e": -2.63, "against": "the line of C_N(-1) in the same crystal", "shift_eV": {"r²SCAN": 1.11, "HSE06": 1.14, "PBEsol": 1.13}, "agreement_between_methods": "The three methods agree on the sign. They span 0.03 eV, or 3% of their mean size.", "parts_in_r²SCAN_eV": {"initial_state": 1.16, "screening": -0.05}, "alignment_and_images_included_in_r²SCAN_eV": 0.62, "reference_sites_in_r²SCAN": [{"neighbours": "4 B at 1.55 Å", "Bader_charge_e": -2.47}]}, {"line": "B 1s", "atom": "B3", "which": "the B whose bonds the defect changes most, or one of several such, which is on or near a site of its own, 1.5 Å from the nearest part of the defect", "neighbours_in_r²SCAN": "1 C at 1.55 Å and 3 N at 1.56 to 1.59 Å", "Bader_charge_in_r²SCAN_e": 2.12, "against": "the line of B in the perfect crystal", "shift_eV": {"r²SCAN": -1.08, "HSE06": -1.09, "PBEsol": -1.04}, "agreement_between_methods": "The three methods agree on the sign. They span 0.05 eV, or 5% of their mean size.", "parts_in_r²SCAN_eV": {"initial_state": -0.96, "screening": -0.12}, "alignment_and_images_included_in_r²SCAN_eV": 0.09, "reference_sites_in_r²SCAN": [{"neighbours": "4 N at 1.56 Å", "Bader_charge_e": 2.19}]}], "structure_in_r²SCAN": {"shape": "One Si lies on a 4-fold site of B, with 1 C at 1.69 Å and 3 N at 1.70 Å. One C lies on a 4-fold site of N, with 3 B at 1.55 Å and 1 Si at 1.69 Å. Those two atoms are 1.69 Å apart.", "largest_force_eV_per_Å": 0.01, "triplet_above_the_closed_shell_at_this_structure_and_k_point_eV": 5.44, "nearest_and_most_shifted_atoms": {"columns": "atom, x, y and z (Å from the defect's middle), Bader charge (e), and initial-state shift (eV; B 1s, C 1s, N 1s and Si 2p) from its own site in the perfect crystal, or for one of the defect's own atoms from its reference", "rows": ["Si1 -0.486 0.487 0.487 +3.01 -1.74", "C2 0.487 -0.487 -0.486 -2.63 +1.16", "B3 1.336 -1.336 0.492 +2.12 -0.96", "B4 -0.492 -1.336 -1.336 +2.12 -0.96", "B5 1.336 0.492 -1.336 +2.12 -0.95", "N6 -1.481 1.481 -0.466 -2.26 +0.18", "N7 0.466 1.481 1.481 -2.26 +0.18", "N8 -1.481 -0.466 1.481 -2.26 +0.18", "N9 2.240 -0.405 -2.239 -2.20 -0.26", "N10 0.405 -2.240 -2.239 -2.20 -0.26", "N11 2.240 -2.240 -0.404 -2.20 -0.26", "N12 2.228 -0.405 1.418 -2.19 -0.10", "N13 -1.418 -2.228 -0.404 -2.19 -0.10", "N14 2.228 1.418 -0.404 -2.19 -0.10", "N15 -1.418 -0.405 -2.228 -2.19 -0.10", "N16 0.405 1.418 -2.228 -2.19 -0.10", "B17 -2.341 2.341 0.496 +2.20 +0.25", "B18 -0.496 2.341 2.341 +2.20 +0.25"]}, "references": {"C_N(-1)": "One C lies on a 4-fold site of N, with 4 B at 1.55 Å.", "Si_B(+1)": "One Si lies on a 4-fold site of B, with 4 N at 1.68 Å."}, "primitive_cell_Å": ["1.8049 -1.8049 0.0000", "-1.8049 0.0000 -1.8049", "1.8049 1.8049 0.0000"], "supercell_matrix": [[-3, 0, 3], [-3, 0, -3], [-3, -6, -3]], "nearest_image_Å": 10.8}, "run_times": ["r²SCAN relaxation in VASP, with core levels and a triplet's single point, 3 runs (216 atoms): 318 to 453 s each on 16 vCPUs (AMD EPYC, Intel Xeon).", "r²SCAN relaxation of the perfect cell in VASP, with core levels (216 atoms): 154 s on 16 vCPUs (AMD EPYC).", "r²SCAN single point in VASP, and its Bader charges in critic2, 4 runs (216 atoms): 117 to 182 s each on 16 vCPUs (AMD EPYC, Intel Xeon).", "r²SCAN single points without a core hole and with each, in VASP, from a semilocal warm-up, 5 runs (216 atoms): 161 to 617 s each on 16 vCPUs (AMD EPYC).", "HSE06 single point without a core hole, in VASP, from a semilocal warm-up, 4 runs (216 atoms): 381 to 680 s each on 16 vCPUs (AMD EPYC, Intel Xeon).", "HSE06 single point with a core hole, in VASP, from a semilocal warm-up, 7 runs (216 atoms): 319 to 676 s each on 16 vCPUs (AMD EPYC, Intel Xeon).", "PBEsol single points without a core hole and with each, in VASP, from a semilocal warm-up, 5 runs (216 atoms): 101 to 209 s each on 16 vCPUs (AMD EPYC, Intel Xeon).", "PBEsol single point without a core hole, in VASP, from a semilocal warm-up (216 atoms): 150 s on 16 vCPUs (AMD EPYC)."]}